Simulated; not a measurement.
{"formula": "Rh2InAl", "space_group": "P4/mmm", "property": "orbital make-up of the electronic states", "method": {"name": "r²SCAN, with Löwdin's projections of the states", "program": "our DFT code", "known_error": "In our tests on 61 crystals, our DFT code and VASP agreed within 0.05 eV on a centre and 1 point on a share nine times in ten, but another choice of orbitals often changes a share by 10 to 60% of itself, and typically moves a centre by 0.1 eV, or by 0.3 for an early metal's d and 0.7 for a metal's p."}, "notes": ["Our DFT code projects the states on free atoms' orbitals, made orthogonal by Löwdin's method, and our own script averages over energy, so counts and shares are approximate.", "A shell's centre is the mean energy of the middle 80% of its filled states, over all its element's atoms, and its marks are the means around their 10% and 90% points. Its count includes its share of the bonds, so a formally empty shell has one too.", "Energies are from the Fermi level, and states are counted down to −12 eV, or −17 for In 5s, In 5p and Al 3p. A shell may have gaps between its marks, so its centre is a mean and needn't be a level. Weight in a distant band can pull a mark far out, and the centre too.", "Densities of states are of both spins, and are converged to about 5%, except beside narrow peaks and in dips. Those at the Fermi level are averaged over about 0.1 eV, so beside a steep edge they take in its tail.", "The rest of the states lies in shells that aren't named, such as most elements' outer s, or in no orbital, as between the atoms. Most metals' empty p shells aren't projected on, so their neighbours' counts and shares take in part of that weight.", "These states are calculated without spin–orbit coupling, which would split In 5p."], "structure": {"cell": {"a": 3.001, "c": 6.595}, "sites": [["Rh", "2g", 0, 0, 0.2765], ["In", "1c", 0.5, 0.5, 0], ["Al", "1d", 0.5, 0.5, 0.5]], "relaxed_in": "r²SCAN", "starting_structure": "a calculated one from the Alexandria database"}, "values": {"filled_shells": {"Rh 4d": {"electrons_per_atom": 8.5, "centre_eV": -2.74, "lower_mark_eV": -5.0, "upper_mark_eV": -1.2}, "In 5s": {"electrons_per_atom": 0.9, "centre_eV": -7.1, "lower_mark_eV": -9.6, "upper_mark_eV": -3.9}, "In 5p": {"electrons_per_atom": 2.0, "centre_eV": -4.3, "lower_mark_eV": -8.1, "upper_mark_eV": -1.3}, "Al 3p": {"electrons_per_atom": 2.0, "centre_eV": -4.28, "lower_mark_eV": -7.5, "upper_mark_eV": -1.5}}, "states_at_the_fermi_level_per_eV_per_atom": 0.3, "mean_states_per_eV_per_atom_in_ranges_from_the_fermi_level": {"−1.5 to 0 eV": 0.57, "−0.3 to 0 eV": 0.34, "0 to 0.3 eV": 0.28, "0 to 1.5 eV": 0.37}, "shares_at_the_fermi_level_percent": {"Rh 4d": 64, "In 5p": 15, "Al 3p": 10, "In 5s": 1, "the rest": 9}, "states_at_the_fermi_level_per_eV_per_atom_of_its_element": {"Rh 4d": 0.39, "In 5s": 0.016, "In 5p": 0.18, "Al 3p": 0.12}}, "ground_state": {"method": "r²SCAN", "program": "our DFT code", "energy_above_hull_meV_per_atom": 25, "magnetic_order": "none"}, "notes_on_the_results": {"notes": ["Within 1.5 eV of the Fermi level the density of states, per eV and atom and averaged over about 0.1 eV, is highest (1.40) at −1.35 eV. Within 1.5 eV of the Fermi level it is lowest (0.28) at +0.25 eV."]}, "run_times": {"this_property": ["Our DFT code, r²SCAN single point with density of states (4 atoms, 864 k-points, 4,840-point k-mesh for the density of states): 24 s on 4 vCPUs (AMD EPYC)."]}}